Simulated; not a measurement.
{"formula": "ScSbSe3", "space_group": "R3m", "property": "band gap under pressure", "method": {"name": "r²SCAN+rVV10, from cells of slightly less and more volume with the shape and atoms relaxed, at 0 K", "program": "dft", "known_error": "In our tests of r²SCAN on nine mostly stiff crystals without moments, the gap's dE/d ln V was on average 1.0 eV from the measured one and its dE/dP 7 meV per GPa, though a soft crystal's error per GPa can be many times that."}, "notes": ["Its molecules, chains or layers are only weakly bound to one another, so the modulus, and any slope per GPa, is rough.", "The slopes leave out spin–orbit coupling, which can change them.", "The remaining notes are on the crystal's structure and ground state.", "Without spin–orbit coupling, a narrow gap in r²SCAN+rVV10 of a compound of Sb, Te, Hg or Tl can be too wide as well as too narrow.", "With spin–orbit coupling a gap in r²SCAN+rVV10 is usually too narrow, so it needn't be nearer the real one than the gap without."], "values": {"gap_slope_with_pressure_meV_per_GPa": null, "gap_slope_with_log_volume_eV": null, "least_direct_gap_slope_with_log_volume_eV": 3.14, "hydrostatic_bulk_modulus_GPa": 35.6}, "structure": {"cell": {"a": 3.935, "c": 28.501}, "sites": [["Sc", "3a", 0, 0, 0], ["Sb", "3a", 0, 0, 0.2031], ["Se", "3a", 0, 0, 0.38], ["Se", "3a", 0, 0, 0.6077], ["Se", "3a", 0, 0, 0.8157]], "relaxed_in": "r²SCAN+rVV10", "starting_structure": "a calculated one, made by putting other elements into a structure from the Materials Project or the Crystallography Open Database and relaxing it with the learned potential PET-OMat"}, "ground_state": {"method": "r²SCAN+rVV10", "program": "dft", "energy_above_hull_meV_per_atom": 41, "band_gap_eV": 1.09, "band_gap_with_spin_orbit_eV": 0.83, "magnetic_order": "none"}, "notes_on_the_results": {"notes": ["With 2% less and more volume (steps of 0.02 in ln V), and the shape and atoms relaxed, the pressure changes by +0.79 and −0.63 GPa, which is a bulk modulus of 35.6 GPa. Each 1% of volume changes a by 0.21% and c by 0.58%.", "The r²SCAN+rVV10 gap changes by −89 meV when squeezed and by +47 meV when stretched. Those make no single slope, as the bottom of the conduction bands moves to another k-point when squeezed. The squeezed side alone gives a dE/d ln V of 4.47 eV and the stretched side 2.34, and neither counts as a result.", "The least direct gap changes by −64 meV when squeezed and by +62 meV when stretched, so its dE/d ln V is 3.14 eV and its dE/dP is −88.3 meV per GPa.", "The remaining notes are on the crystal's structure and ground state.", "Another structure of this formula, one from Alexandria in space group P2_1/m, lies 14 meV per atom below the crystal."]}, "run_times": {"this_property": ["r²SCAN+rVV10 relaxation in a fixed cell, 7 runs (5 atoms, 392 k-points): from 10 s (1 step) to 18 s (4 steps) on 16 vCPUs (AMD EPYC), summing to 95 s.", "r²SCAN+rVV10 single point with band energies, 3 runs (5 atoms, 100 k-points, bands at 40 k-points): 12 to 13 s each on 4 vCPUs (AMD EPYC), summing to 37 s.", "Together these used 28 vCPU-minutes."]}}